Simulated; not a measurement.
{"formula": "PbGaBrCl2", "space_group": "P2_1/m", "property": "Bader charges", "method": {"name": "r²SCAN+rVV10, with Bader's analysis of the density", "program": "our DFT code", "known_error": "In our tests on over 100 crystals, our DFT code's and VASP's mean charges of an element differed by 0.01 e in the median, and by about 0.3 e at most, in perchlorates, where our DFT code's match a calculation with all the electrons."}, "notes": ["A Bader charge is not an oxidation state: in a salt it's usually smaller, and in an alloy it also counts how the atoms share the space.", "Our own script averages the atoms' charges, and gives any maximum of the density on a bond between two like atoms of a non-metal or metalloid to those atoms.", "The values leave out spin–orbit coupling.", "The remaining notes are on the crystal's structure and ground state.", "Without spin–orbit coupling, the gap in r²SCAN+rVV10 of a halide of Tl or Pb is typically about 10% too narrow.", "With spin–orbit coupling a gap in r²SCAN+rVV10 is usually too narrow, so it needn't be nearer the real one than the gap without."], "structure": {"cell": {"a": 7.829, "b": 4.385, "c": 9.743, "beta": 104}, "sites": [["Pb", "2e", 0.2556, 0.25, 0.0553], ["Ga", "2e", 0.7359, 0.25, 0.497], ["Br", "2e", 0.6724, 0.25, 0.1394], ["Cl", "2e", 0.3851, 0.25, 0.3787], ["Cl", "2e", 0.9292, 0.25, 0.8414]], "relaxed_in": "r²SCAN+rVV10", "starting_structure": "a calculated one from the Alexandria database"}, "values": {"mean_charges_e": {"Pb": 1.29, "Ga": 0.72, "Br": -0.63, "Cl": -0.69}, "mean_basin_volumes_Å3": {"Pb": 24.0, "Ga": 30.3, "Br": 38.5, "Cl": 30.5}}, "ground_state": {"method": "r²SCAN+rVV10", "program": "our DFT code", "energy_above_hull_meV_per_atom": 133, "magnetic_order": "none"}, "notes_on_the_results": {"notes": ["The basins leave out 5% of the cell, where the density is under 0.001 electrons per bohr³."]}, "run_times": {"this_property": ["Our DFT code, r²SCAN+rVV10 single point with Bader charges (10 atoms, 120 k-points): 19 s on 16 vCPUs (Intel Xeon)."]}}